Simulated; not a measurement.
{"material": "amorphous Al₅₅Si₂₆B₁₉ oxide", "family": "silicate glasses and oxynitrides", "design": {"base": "Al", "second": "Si", "second_percent": 26, "third": "B", "third_percent": 19, "fourth": null, "fourth_percent": 0, "nitrogen": 0}, "nominal_atomic_percent": {"Al": 20.91, "B": 7.22, "O": 61.98, "Si": 9.89}, "method": "One cell of this glass, which learned potentials quenched from the melt and DFT then relaxed. One cell's values scatter about the glass's. Springs kept the hot anions from pairing. So fast a quench leaves more disorder than a real glass has, and the composition may really crystallise or unmix. VASP then calculated the cells in r²SCAN+rVV10 at one k-point, without spin. A learned potential proposes how the ions follow a strain or a field, and directions in which it slides are pinned. That can leave one cell's modulus a fifth too high. The moduli are Voigt's averages, an upper bound. Neighbours are counted within 1.32 times the cation's usual distance to its three nearest anions, and their means are over the cations. The mean bond length averages each kind of bond's median. The formation energy is from the elements' crystals and molecules, with no correction. The electrons' responses are plain r²SCAN's. The spectrum is of independent electrons on a finer mesh, with the empty bands raised by HSE06's shift. Tauc's line is fitted where α is 30,000 to 200,000 per cm, and no gap is given where it ends well below the cells' lowest transitions. The index is at 633 nm, from ε∞ in a finite field, with that spectrum's dispersion.", "check_against_measurements": {"summary": "Against measurements on dense films and bulk glasses of oxides and oxynitrides, this method's mean error, and its root-mean-square error in a change, were: density 1% low and 5% (45 cases); Young's modulus 18% low and 21% (29 cases); index 1% high and 3% (34 cases); dielectric constant κ 3% low and 37% (76 cases); Tauc gap 13% low and 23% (31 cases, and 1 with no value). Over amorphous materials of all sorts, they were 1% high and 2% for 50 bond lengths, and 1% high and 13% for 53 coordination numbers. No formation energy or thermal conductivity was compared.", "properties": {"density": {"bar": "met", "least_change_taken_as_resolved": "12%"}, "Young's modulus": {"bar": "missed, with an error in a change of 21% (23% among films), against a bar of 11% and 64% for predicting no change", "least_change_taken_as_resolved": "26%"}, "refractive index": {"bar": "missed, with an error in a change of 4.1% among films, against a bar of 3.5% and 19% for predicting no change", "least_change_taken_as_resolved": "7%"}, "dielectric constant κ": {"bar": "missed, with an error in a change of 37% (45% among films), against a bar of 15% and 90% for predicting no change", "least_change_taken_as_resolved": "45%"}, "Tauc gap": {"bar": "missed, with an error in a change of 23%, against a bar of 9% and 39% for predicting no change", "least_change_taken_as_resolved": "26%"}, "mean bond length": {"bar": "missed, with an error in a change of 2.7% among films, against a bar of 2% and 22% for predicting no change", "least_change_taken_as_resolved": "4%"}, "mean coordination number": {"bar": "missed, with an error in a change of 13% (15% among films), against a bar of 10% and 69% for predicting no change", "least_change_taken_as_resolved": "17%"}}}, "atoms_in_the_cell": {"Al": 21, "B": 7, "O": 62, "Si": 10}, "density_g_per_cm3": 2.689, "youngs_modulus_gpa": 109.584, "mean_coordination": 4.053, "mean_bond_length_angstrom": 1.696, "formation_energy_ev_per_atom": -3.016, "bulk_modulus_gpa": 73.43, "shear_modulus_gpa": 43.789, "failures": [], "structure_from_the_learned_potential": {"cubic_cell_side_angstrom": 10.587, "positions_angstrom": {"Al": [[9.975, 6.892, 4.038], [5.087, 7.758, 4.634], [6.063, 2.592, 9.826], [10.103, 3.049, 5.728], [0.869, 0.096, 6.448], [4.965, 3.788, 7.151], [7.024, 5.923, 5.493], [5.723, 0.737, 7.642], [0.093, 4.624, 8.482], [9.5, 9.906, 4.521], [6.436, 0.002, 4.122], [1.289, 1.536, 3.789], [9.404, 9.482, 1.68], [8.497, 0.682, 9.483], [9.985, 6.308, 6.55], [2.863, 0.199, 9.358], [3.109, 3.957, 9.197], [2.098, 7.98, 5.521], [3.48, 10.244, 5.162], [4.613, 8.824, 9.466], [8.019, 1.176, 1.995]], "B": [[5.463, 0.781, 1.569], [7.67, 3.999, 2.072], [3.701, 1.938, 5.675], [0.881, 7.275, 8.926], [6.919, 9.068, 6.067], [0.616, 4.308, 3.289], [3.086, 8.233, 2.925]], "O": [[0.338, 9.304, 0.785], [4.473, 10.467, 8.743], [4.012, 5.287, 2.545], [0.428, 0.347, 4.71], [3.486, 5.075, 7.833], [6.547, 9.915, 7.013], [10.407, 5.336, 3.466], [7.63, 6.627, 10.009], [6.051, 6.641, 1.441], [8.674, 0.394, 0.599], [8.137, 8.327, 1.396], [2.862, 9.219, 10.218], [8.79, 9.74, 8.793], [6.433, 7.774, 5.913], [0.542, 8.515, 8.466], [3.018, 4.634, 0.155], [9.005, 0.152, 3.023], [4.313, 7.788, 3.064], [4.173, 0.343, 1.73], [4.275, 0.884, 6.371], [0.641, 7.048, 5.44], [9.468, 4.773, 9.601], [6.392, 4.241, 2.512], [6.462, 0.229, 2.366], [6.938, 4.049, 9.897], [5.968, 8.702, 10.467], [9.991, 9.655, 6.45], [8.689, 2.09, 5.704], [2.873, 1.332, 4.674], [9.004, 7.394, 7.506], [9.787, 1.844, 8.998], [5.634, 5.491, 6.811], [2.305, 7.924, 1.868], [1.562, 4.274, 2.335], [9.934, 8.507, 3.453], [4.593, 3.023, 8.813], [6.408, 1.655, 4.536], [7.273, 4.204, 5.268], [6.875, 1.25, 8.99], [3.803, 3.223, 5.928], [2.275, 9.562, 6.342], [4.37, 7.519, 8.375], [3.694, 7.128, 5.866], [2.541, 8.919, 4.047], [5.049, 9.616, 4.653], [2.735, 1.558, 10.41], [8.336, 4.958, 1.349], [0.499, 3.146, 4.165], [6.244, 2.516, 6.923], [8.261, 2.82, 2.322], [1.628, 1.097, 2.182], [1.384, 3.364, 8.748], [1.494, 0.542, 8.305], [1.361, 7.104, 10.177], [10.135, 4.491, 6.765], [0.572, 1.948, 6.695], [7.689, 9.588, 4.961], [0.742, 6.204, 8.073], [8.738, 6.404, 5.209], [3.612, 2.817, 1.973], [5.875, 1.765, 0.76], [5.949, 6.263, 4.083]], "Si": [[4.306, 6.39, 7.282], [8.083, 5.1, 10.328], [3.056, 4.311, 1.719], [6.984, 7.633, 0.543], [2.985, 1.445, 1.416], [5.59, 5.648, 2.587], [1.635, 8.443, 0.508], [0.626, 1.928, 8.354], [7.179, 2.643, 5.545], [9.616, 8.817, 7.85]]}}, "structure_relaxed_by_dft": {"cubic_cell_side_angstrom": 10.576, "positions_angstrom": {"Al": [[9.964, 6.885, 4.024], [5.086, 7.758, 4.634], [6.061, 2.591, 9.813], [10.087, 3.045, 5.715], [0.863, 0.088, 6.444], [4.961, 3.791, 7.146], [7.018, 5.925, 5.49], [5.713, 0.744, 7.635], [0.101, 4.618, 8.463], [9.489, 9.892, 4.518], [6.433, 0.006, 4.114], [1.282, 1.522, 3.786], [9.402, 9.469, 1.696], [8.483, 0.673, 9.476], [9.975, 6.298, 6.534], [2.858, 0.197, 9.343], [3.104, 3.938, 9.189], [2.096, 7.968, 5.513], [3.476, 10.238, 5.162], [4.61, 8.825, 9.463], [8.021, 1.177, 1.995]], "B": [[5.459, 0.775, 1.56], [7.665, 3.997, 2.082], [3.701, 1.949, 5.663], [0.88, 7.263, 8.916], [6.918, 9.064, 6.067], [0.602, 4.296, 3.274], [3.105, 8.228, 2.912]], "O": [[0.338, 9.287, 0.792], [4.472, 10.466, 8.74], [3.996, 5.287, 2.556], [0.427, 0.336, 4.711], [3.484, 5.071, 7.836], [6.536, 9.916, 7.002], [10.383, 5.327, 3.452], [7.624, 6.631, 9.998], [6.047, 6.625, 1.434], [8.671, 0.395, 0.601], [8.128, 8.32, 1.411], [2.859, 9.207, 10.202], [8.76, 9.714, 8.79], [6.431, 7.767, 5.909], [0.537, 8.507, 8.46], [3.019, 4.626, 0.155], [9.002, 0.159, 3.026], [4.344, 7.801, 3.046], [4.163, 0.335, 1.724], [4.263, 0.891, 6.373], [0.64, 7.035, 5.423], [9.466, 4.777, 9.583], [6.382, 4.243, 2.512], [6.46, 0.227, 2.36], [6.938, 4.047, 9.884], [5.958, 8.706, 10.471], [9.969, 9.635, 6.446], [8.674, 2.08, 5.702], [2.87, 1.335, 4.663], [8.992, 7.369, 7.505], [9.771, 1.827, 8.989], [5.632, 5.491, 6.808], [2.319, 7.906, 1.861], [1.553, 4.26, 2.324], [9.926, 8.501, 3.44], [4.588, 3.012, 8.8], [6.389, 1.66, 4.526], [7.268, 4.207, 5.262], [6.872, 1.251, 8.977], [3.815, 3.238, 5.905], [2.269, 9.548, 6.334], [4.367, 7.526, 8.365], [3.691, 7.12, 5.859], [2.554, 8.903, 4.042], [5.045, 9.613, 4.658], [2.724, 1.559, 10.394], [8.333, 4.954, 1.347], [0.486, 3.13, 4.155], [6.234, 2.515, 6.915], [8.256, 2.817, 2.343], [1.621, 1.09, 2.179], [1.385, 3.357, 8.728], [1.494, 0.534, 8.287], [1.357, 7.089, 10.169], [10.12, 4.484, 6.75], [0.566, 1.945, 6.684], [7.686, 9.586, 4.955], [0.751, 6.196, 8.052], [8.726, 6.411, 5.194], [3.611, 2.811, 1.979], [5.859, 1.768, 0.754], [5.938, 6.257, 4.087]], "Si": [[4.3, 6.387, 7.28], [8.082, 5.103, 10.315], [3.049, 4.305, 1.72], [6.977, 7.634, 0.548], [2.977, 1.442, 1.414], [5.576, 5.649, 2.593], [1.638, 8.43, 0.509], [0.622, 1.918, 8.343], [7.166, 2.645, 5.535], [9.594, 8.798, 7.847]]}}, "run_times": ["melt and quench on the learned potential PET-MAD-S 1.6, 6 runs (97 to 100 atoms): 4,096 to 7,042 s each on 4 vCPUs (AMD EPYC).", "r²SCAN+rVV10 relaxation in VASP, 6 runs (97 to 100 atoms): 176 to 373 s each on 16 vCPUs (AMD EPYC, Intel Xeon).", "r²SCAN response to a field in VASP, 4 runs (97 to 100 atoms): 400 to 639 s each on 16 vCPUs (Intel Xeon).", "r²SCAN+rVV10 force constants in VASP, 4 runs (97 to 100 atoms): 402 to 674 s each on 16 vCPUs (AMD EPYC, Intel Xeon).", "r²SCAN+rVV10 elastic constants in VASP, 6 runs (97 to 100 atoms): 513 to 877 s each on 16 vCPUs (AMD EPYC, Intel Xeon).", "HSE06 levels in VASP, 4 runs (97 to 100 atoms): 79 to 121 s each on 16 vCPUs (AMD EPYC, Intel Xeon).", "r²SCAN optical spectrum in VASP, 4 runs (97 to 100 atoms): 267 to 545 s each on 16 vCPUs (AMD EPYC, Intel Xeon)."]}